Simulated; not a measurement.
{"formula": "Sc5Mg2Pd2Pt", "space_group": "P4/mbm", "property": "Bader charges", "method": {"name": "r²SCAN, with Bader's analysis of the density", "program": "our DFT code", "known_error": "In our tests on over 100 crystals, our DFT code's and VASP's mean charges of an element differed by 0.01 e in the median, and by about 0.3 e at most, in perchlorates, where our DFT code's match a calculation with all the electrons."}, "notes": ["A Bader charge is not an oxidation state: in a salt it's usually smaller, and in an alloy it also counts how the atoms share the space.", "Our own script averages the atoms' charges, and gives any maximum of the density on a bond between two like atoms of a non-metal or metalloid to those atoms.", "Electrons between the atoms, as in an electride, count as an atom's unless the density has a maximum there.", "The values leave out spin–orbit coupling."], "structure": {"cell": {"a": 11.198, "c": 3.339}, "sites": [["Sc", "2c", 0, 0.5, 0.5], ["Sc", "8j", 0.0654, 0.1917, 0.5], ["Mg", "4g", 0.1754, 0.6754, 0], ["Pd", "4g", 0.3665, 0.8665, 0], ["Pt", "2a", 0, 0, 0]], "relaxed_in": "r²SCAN", "starting_structure": "a calculated one from the Alexandria database"}, "values": {"mean_charges_e": {"Sc": 1.4, "Mg": 0.63, "Pd": -2.76, "Pt": -2.76}, "mean_basin_volumes_Å3": {"Sc": 13.4, "Mg": 16.6, "Pd": 36.5, "Pt": 35.9}}, "ground_state": {"method": "r²SCAN", "program": "our DFT code", "energy_above_hull_meV_per_atom": 41, "magnetic_order": "none"}, "run_times": {"this_property": ["Our DFT code, r²SCAN single point with Bader charges (20 atoms, 256 k-points): 14 s on 16 vCPUs (AMD EPYC)."]}}